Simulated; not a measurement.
{"formula": "Cu3VS4", "space_group": "P-43m", "property": "relaxed structure and ground state", "method": {"name": "optB88-vdW", "program": "VASP 6.6.1", "in_general": "The crystal is relaxed with density functional theory in VASP, a plane-wave PAW code, using optB88-vdW, a nonlocal van der Waals functional, with spin. DFT starts from a learned potential's guess (PET-MAD or PET-OMat) where that lies near the starting structure, and from the starting structure too where the guess goes far. A few collinear magnetic orders are tried wherever a moment survives, and the relaxation keeps the starting symmetry unless such an order lowers it. All this is at 0 K, for perfectly ordered crystals, without zero-point energy, spin–orbit coupling or a Hubbard U. VASP gives the energies, forces and stresses, and our own optimiser moves the atoms and the cell, with the stress corrected for the finite cutoff."}, "structure": {"cell": {"a": 5.402}, "sites": [["Cu", "3c", 0, 0.5, 0.5], ["V", "1b", 0.5, 0.5, 0.5], ["S", "4e", 0.2618, 0.2618, 0.2618]], "relaxed_in": "optB88-vdW", "starting_structure": "a measured one from the Crystallography Open Database", "before_relaxation": {"space_group": "P-43m", "cell": {"a": 5.391}, "sites": [["Cu", "3c", 0, 0.5, 0.5], ["V", "1b", 0.5, 0.5, 0.5], ["S", "4e", 0.2628, 0.2628, 0.2628]]}}, "values": {"volume_Å3_per_atom": 19.7, "density_g_per_cm3": 3.9, "formation_energy_eV_per_atom": -0.647, "band_gap_eV": 1.02, "least_direct_gap_eV": 1.35, "magnetic_order": "none"}, "measured": ["Measured at an unlisted temperature: a = 5.391 Å (Trojer, American Mineralogist 51, 890, 1966; COD 9000142). The relaxed volume is 0.6% larger. In the measured cell, the relaxed fractional coordinates put every atom within 0.01 Å of its measured place."], "notes_on_the_results": {"notes": ["Relaxed Cu₃VS₄: space group P-43m, 8 atoms in the primitive cell, 19.70 Å³ per atom, 3.90 g/cm³", "Neighbours: Cu has 4 S at 2.30 Å and 2 V at 2.70 Å [CuS₄ tetrahedron, angles 104 to 112°]. V has 4 S at 2.23 Å and 6 Cu at 2.70 Å [VS₄ tetrahedron]. S has 1 V at 2.23 Å and 3 Cu at 2.30 Å. The shortest Cu–Cu distance is 3.82 Å.", "Formation energy: −0.647 eV per atom, from fcc Cu (space group Fm-3m), bcc V (space group Im-3m) and orthorhombic S₈ (space group Fddd).", "Magnetism: no moments survive from a start with parallel spins.", "Band gap (optB88-vdW): 1.02 eV, indirect, from R to X. The least direct gap is 1.35 eV, at a point near k = (0.5, 0.5, 0.2). Here k is in the reciprocal axes of the conventional cell."]}, "run_times": {"this_calculation": ["VASP, optB88-vdW single point, 2 runs (8 atoms): 28 s (32 k-points, spin-polarised, light settings) and 30 s (128 k-points) on 16 vCPUs (AMD EPYC).", "The learned potential PET-OMat, finite-difference Hessian to precondition DFT's relaxation (8 atoms): 12 s on 4 vCPUs (AMD EPYC).", "VASP, optB88-vdW relaxation (8 atoms, 32 k-points, 3 steps): 66 s on 16 vCPUs (Intel Xeon).", "VASP, optB88-vdW single point with band energies (8 atoms, 54 k-points, bands at 70 k-points): 56 s on 16 vCPUs (AMD EPYC).", "Together these used 49 vCPU-minutes."]}}